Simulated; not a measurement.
{"formula": "Cu2AgAu2Ga2", "space_group": "C2/m", "property": "Mössbauer parameters", "of": {"nucleus": "197Au"}, "method": {"name": "r²SCAN", "program": "dft", "known_error": "Those of linear gold(I) were 11 to 38% too small, and those of square-planar gold(III) up to 1.9 mm/s off, most of all where the measured one is near zero."}, "notes": ["Spin–orbit coupling is left out, which can move the gradients at and beside Au. In our tests it moved some heavy elements' by next to nothing, and Bi's in Bi₂Se₃ by over half.", "Where the asymmetry is near 1, the signs and Vzz's axis say little."], "values": {"sites": {"Au": {"isomer_shift_mm_per_s": null, "quadrupole_splitting_mm_per_s": 0.98, "Vzz_1e21_V_per_m2": 8.22, "asymmetry": 0.9, "Vzz_axis": "along b"}}}, "structure": {"cell": {"a": 8.948, "b": 3.382, "c": 7.051, "beta": 94.17}, "sites": [["Cu", "4i", 0.1407, 0, 0.4509], ["Ag", "2a", 0, 0, 0], ["Au", "4i", 0.2734, 0, 0.8186], ["Ga", "4i", 0.4432, 0, 0.3066]], "relaxed_in": "r²SCAN", "starting_structure": "a calculated one from the Alexandria database"}, "ground_state": {"method": "r²SCAN", "program": "dft", "energy_above_hull_meV_per_atom": 73, "magnetic_order": "none"}, "notes_on_the_results": {"notes": ["The parameters are for atoms at rest. Velocities are for the γ ray of 77.3 keV. The splitting has the sign of eQVzz, for the ground level's tabulated quadrupole moment Q of +547 mb (Stone, IAEA, INDC(NDS)-0833, 2021).", "At Au the isomer shift comes out as +1.48 mm/s.", "By Löwdin's projections in the DFT code, Au's d orbitals hold 9.69 electrons, and dxy + dx²−y² − (dxz + dyz)/2 − dz² is −0.01, with z along the axis of Vzz. These counts move charge from anions to cations, so they compare only between sites with like neighbours, and to about 0.03 electron. A positive imbalance makes Vzz more positive, but uneven p orbitals, which aren't counted, often outweigh it.", "The isomer shift is against a source in Pt, from the density at the nucleus by a straight line that is fitted to the measured shifts of 12 sites. It misses those by nearly a fifth of their range, so the shift isn't given as a value."]}, "run_times": {"this_property": ["r²SCAN single point with electric field gradients (7 atoms, 3,888 k-points): 35 s on 16 vCPUs (Intel Xeon).", "r²SCAN single point with electric field gradients on a coarser k-mesh as a check (7 atoms, 1,920 k-points): 93 s on 4 vCPUs (Intel Xeon).", "r²SCAN single point (7 atoms, 800 k-points): 40 s on 4 vCPUs (AMD EPYC).", "Together these used 18 vCPU-minutes."]}}